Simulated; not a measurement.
{"formula": "Ca2SCl2", "space_group": "R-3m", "property": "effective masses", "method": {"name": "r²SCAN+rVV10 without spin–orbit coupling or phonons, as the bare bands' conductivity masses, averaged over each edge's carriers at 300 K", "program": "The DFT code and BoltzTraP2 26.3.1", "known_error": "In our tests against HSE06 with spin–orbit coupling, r²SCAN's mean masses were 8% off for the electrons of 12 semiconductors and 13% off for the holes of nine, which were mostly too light."}, "notes": ["A carrier's mass is the harmonic mean over directions.", "The distance to the next band is the least at one k-point, among the states within 0.1 eV of the edge.", "Values are capped at 50 mₑ. A heavier mass is only rough, and the interpolation's noise can make it far too light.", "Coordinates of k are in the reciprocal axes of the conventional cell.", "The remaining notes are on the crystal's structure and ground state.", "The gap in r²SCAN+rVV10 is typically 20 to 30% too narrow, by our tests."], "structure": {"cell": {"a": 4.04, "c": 27.14}, "sites": [["Ca", "6c", 0, 0, 0.3938], ["S", "3a", 0, 0, 0], ["Cl", "6c", 0, 0, 0.221]], "relaxed_in": "r²SCAN+rVV10", "starting_structure": "a calculated one from the Alexandria database"}, "values": {"electron_mass_mₑ": 0.84, "electron_masses_by_direction_mₑ": {"in the ab plane": 0.6, "along c": 4.9}, "electron_density_of_states_mass_mₑ": 2.5, "effective_density_of_conduction_states_at_300_K_per_cm3": 1e+20, "conduction_bottom_at": "zone-boundary point k = (0, 0.5, 1)", "distance_to_the_next_conduction_band_eV": 1.52, "hole_mass_mₑ": 1.8, "hole_masses_by_direction_mₑ": {"in the ab plane": 1.2, "along c": "over 50"}, "hole_density_of_states_mass_mₑ": 4.2, "effective_density_of_valence_states_at_300_K_per_cm3": 2.1e+20, "valence_top_at": "Γ", "distance_to_the_next_valence_band_eV": 0.0}, "ground_state": {"method": "r²SCAN+rVV10", "program": "dft", "energy_above_hull_meV_per_atom": 21, "magnetic_order": "none"}, "notes_on_the_results": {"notes": ["Holes, whose edge lies at Γ: 1.22 mₑ in the ab plane and 82 along c, with a harmonic mean of 1.81. Their density-of-states mass, with all bands and valleys, is 4.16 mₑ. Two bands meet at the edge, to within 5 meV."]}, "run_times": {"this_property": ["r²SCAN+rVV10 single point with band energies, 2 runs (5 atoms, 100 k-points): 6 s (bands at 50 k-points) and 22 s (bands at 233 k-points) on 4 vCPUs (Intel Xeon).", "r²SCAN+rVV10 single point with band energies, 3 runs (5 atoms, 100 k-points): from 5 s to 6 s (both of those: bands at 320 k-points) on 16 vCPUs (AMD EPYC), summing to 17 s.", "BoltzTraP2, band interpolation and Boltzmann transport (5 atoms, 4 bands, 495 irreducible k-points): 8 s on 4 vCPUs (AMD EPYC).", "Together these used 6.9 vCPU-minutes."]}}